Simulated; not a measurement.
{"film": "amorphous InGaZnO₄", "defect": "one H in an oxygen vacancy", "method": "Plane-wave PAW DFT in our DFT code, at the one k-point (¼, ¼, ¼) and at the film's own fixed lattice. r²SCAN found the structures, with the middle of a smooth cutoff at 330 eV in the searches and then at 540 eV. HSE06, DD-PBE0 and HISS are single points at those structures, at 510 eV. DD-PBE0 has 1/ε∞ = 0.276 of exact exchange, by the film's calculated ε∞, and HISS is a double range-separated hybrid. An even number of electrons was relaxed without spin, and then tested for a lower magnetic state in r²SCAN, but in the hybrids only at saddles with a narrow gap. \"HSE06, relaxed\" is no single point, but has each structure converged again in HSE06. At each charge DFT relaxed starting structures about the site, and for a full shell that stayed there a learned potential proposed more. The lowest form at the site was taken, which needn't be the lowest in the cell. Where hops were searched, it then settled, step by step, into any lower minimum that it reaches with its electrons kept, either over less than 0.2 eV or, if that minimum is no hop away, by a way no higher than its lowest hop. Values are for the settled form unless they say otherwise. Only forms with the H on metal were searched, and a hydroxyl beside trapped electrons may lie lower. Further electrons count as the defect's if a metal within 4.2 Å of the H has a good share of them, so their trap may be a new bond beside it. Some starts at −1 moved metals or an O by 1 to 3 Å to make room for one, and how fast such a form arises is unknown. The learned potential followed up only the first round of those starts, and only where that gave a new or lower form. A formation energy has the Fermi level at the conduction edge, counts O from ½O₂ and H from ½H₂ at rest, and has Kumagai and Oba's correction for a charge's images. A level (q/q′) is the Fermi level at which those charges tie. Levels are counted from the same method's conduction edge in the perfect cell, with its atoms at rest, so a negative one is in the gap and a positive one in the band. A hop moves an O or H by over 1.5 Å to another site, or changes what an H is bonded to. It keeps any trapped electrons at every minimum and saddle on its way, and in r²SCAN has a barrier back of at least 0.15 eV. Its barrier is r²SCAN's highest saddle over the start, with no zero-point energy or correction for images. Where it has several, those within 0.1 eV of that one were tested too, and some lower ones, as where its prefactor is large. Its rate adds the waiting time over any of them that lengthens the wait by a quarter or more in some method. An untested one may still be the slowest. A rate is along that one way, and counts no time in any minimum but the start. A hop's end may fall further. A single hop may be undone, so these aren't the activation energies of diffusion. Rates are from harmonic transition-state theory with quantum modes and no thermal expansion, times Skodje and Truhlar's tunnelling factor for a parabolic barrier. A prefactor is one saddle's rate divided by exp(−barrier/kT), so it includes the zero-point energy, which the barrier leaves out. Every method's rate has r²SCAN's prefactor, in which any other mode within 15 cm⁻¹ of zero counts as 15. A site that has no such form, as one that traps nothing, has no value. A hop is a site's lowest of its sort in r²SCAN, even where the defect would sooner ionise. A site has no value where none of that sort was converged, and may have none where its search suggests a lower one, so those that have one needn't be typical. Nor has it one in a method in which the hop is shallow, with a filled level at its start or a counted saddle over the conduction edge or within 0.3 eV of it. Two sites of a cell that give the same values, as where they lead to one form, count once. Each quantity is over the sites that have it in all the methods shown, and a method that lacks over a fifth of its sites isn't shown. Sites are grouped by the metals about the vacant site, the hydroxyl's O or the hydride, and for a level about the O that was taken out.", "film's_making": "The film is modelled by 8 cubic, periodic and stoichiometric cells of 168 atoms, with no surface and no hydrogen of their own. A learned potential cooled each from a melt, at 10 K/ps from 1,900 to 700 K, at no pressure. r²SCAN relaxed the cells to zero pressure, though a cube keeps a shear stress of about 1 GPa, and aged them: it put a vacancy (neutral, and +2) or a proton at each O, or a hydride beside each metal atom, relaxed, undid that and relaxed again, and kept any form that was over 0.04 eV lower with no O–O or metal–metal bond. A wider search can still find lower ones. A sputtered or ALD film isn't made so, and its structure may differ.", "known_errors": {"levels": "At 34 sites r²SCAN's search was repeated with twice the effort and another seed. Of their 60 forms, 49 kept their energy within 0.05 eV. Seven came out lower, by up to 0.4 eV (about 30% of r²SCAN's gap), and four higher, by up to 0.75. Forms in five compositions were relaxed again in cells eight times as large, in r²SCAN at the lower cutoff and with no new search. Some bare vacancies then gave their electrons to the band, and fell by 0.4 to 1.5 eV (30% of r²SCAN's gap or more), so the small cell can hold forms that a film wouldn't. They were all three neutral ones whose filled level lay within 0.3 eV of the conduction edge, three of 13 from there to 0.7, and seven of nine at +1 within 0.6, but none of 13 deeper forms. With electrons kept at the defect, 39 levels moved by 0.05 eV (root mean square; 4% of that gap), and 81 formation energies by 0.06, but 20 others, in which more than five atoms move over 0.5 Å, by 0.18 (15%). At the same structures, 16 r²SCAN levels differed in VASP by 0.04 eV, and 40 formation energies by 0.07 (root mean squares; 3 and 5% of the gap). From each method's conduction edge, 29 levels lay on average 0.57 eV higher in r²SCAN than in the RPA with G₀W₀'s edge, and 0.40 higher in HSE06 (19 and 14% of G₀W₀'s gap). DD-PBE0's and HISS's differed from the RPA's by 2 and 5% of it (root mean squares), though their gaps are 17% wider. Those tests were made before starts that rearrange the film were added at −1. With about twice the starts, that form's energy then stayed within 0.05 eV at 11 of 16 sites, fell at two, by up to 0.7 eV (about half of r²SCAN's gap), and rose at three, by up to 0.5. In cells eight times as large, 20 forms with two electrons trapped beside one H were relaxed again too. Five of the nine whose filled level lay over r²SCAN's conduction edge or within 0.3 eV of it gave them to the band, but none of 11 deeper ones. With their electrons kept, their levels moved by 0.05 eV (root mean square; 3% of r²SCAN's gap). ", "hops": "At 34 sites r²SCAN's search was repeated with twice the effort and another seed. Of their 50 lowest barriers, 37 stayed within 0.05 eV. The rest moved by a median of 24%, and three several-fold, mostly as the defect began in another form. At the full cutoff and with opposite finite differences, 12 hops' r²SCAN prefactors moved by 0.08 of a decade (root mean square; 20%), but the harmonic approximation itself wasn't tested. Converged again in cells eight times as large, in r²SCAN at the lower cutoff, 61 barriers moved by 0.10 eV (root mean square; 12% of their mean), and most where the defect rearranges the film widely. Nine more had saddles whose filled level lay over r²SCAN's conduction edge or within 0.3 eV of it, and at least four of those ionised. Even with their electrons kept at the defect, the nine fell by 25% on average (17% in HSE06 at those structures), and two by over 75%. At the same structures, 31 r²SCAN barriers differed in VASP by 0.05 eV (root mean square; 6%). Against the RPA at the same structures, 36 barriers of defects with H were on average 12% lower in r²SCAN, and 7 to 8% in HSE06 and DD-PBE0, while HISS's scattered by 12%. For 24 of bare vacancies, the root mean square difference was 5% in HSE06 and DD-PBE0, 10% in r²SCAN and 14% in HISS."}, "lab_check": {"levels": "We found no measured thermodynamic level or formation energy of this defect in an amorphous film, so those and their trends with composition are unchecked. In crystalline ZnO, r²SCAN makes H on an O site a shallow donor, as is observed. Five of hydrogen's harmonic wavenumbers in crystalline ZnO and In₂O₃ were 5.3% from measured ones in r²SCAN (root mean square, with the stretches' anharmonicity taken out), which just misses our bar of 5%. This defect's two were 8% low and 5% high. HSE06's gap of amorphous InGaZnO₄ is 21% under measured ones, and DD-PBE0's and HISS's are 8 to 9% over.", "hops": "We found no measured barrier or rate that is known to be this defect's, so these values are unchecked. Models of films' anneals and transistors' drift that were built on like calculations have missed their tests against measurements."}, "density_g/cm³": 5.84, "sites": "48 in 8 cells, each chosen at random, apart from its cell's others", "of_which_are_in_a_lower_form_of_their_cell,_to_which_the_defect_led,_and_needn't_be_typical": 3, "mean_gap_eV": {"r²SCAN": 1.37, "HSE06": 2.48, "DD-PBE0": 3.43, "HISS": 3.39, "HSE06, relaxed": 2.54}, "sites_that_trap_no_further_electrons_in_r²SCAN,_which_alone_searched_them": 0, "other_sites_by_their_stable_charge_at_the_conduction_edge,_before_any_hop": {"r²SCAN": {"+1": 48}, "HSE06": {"+1": 48}, "DD-PBE0": {"+1": 44, "−1": 4}, "HISS": {"+1": 45, "−1": 3}, "HSE06, relaxed": {"+1": 46}}, "sites_whose_lowest_way_out_found_in_r²SCAN_is_to_ionise,_by_charge": {"+1": 6}, "the level (+1/−1) from the conduction edge, in eV": {"sites": 46, "mean": {"r²SCAN": 0.88, "HSE06": 0.69, "DD-PBE0": 0.3, "HISS": 0.42, "HSE06, relaxed": 0.65}, "standard_deviation": {"r²SCAN": 0.23, "HSE06": 0.24, "DD-PBE0": 0.24, "HISS": 0.26, "HSE06, relaxed": 0.24}, "least": {"r²SCAN": 0.31, "HSE06": 0.09, "DD-PBE0": -0.31, "HISS": -0.21, "HSE06, relaxed": 0.05}, "most": {"r²SCAN": 1.33, "HSE06": 1.16, "DD-PBE0": 0.77, "HISS": 0.94, "HSE06, relaxed": 1.13}, "HSE06's_mean_by_the_metals": {"Ga2Zn": "0.65 at 5 sites", "GaZn2": "0.90 at 3 sites", "In2GaZn": "0.48 at 3 sites", "In3Ga": "0.81 at 4 sites", "In3Zn": "0.53 at 4 sites", "InGa2Zn": "0.53 at 3 sites", "InGaZn": "0.71 at 7 sites", "InGaZn2": "0.70 at 4 sites"}, "note": "At 24 of those 46 sites it rests on a form that is shallow in r²SCAN, with a filled level over the conduction edge or within 0.3 eV of it, and half or more of such forms ionised in a larger cell."}, "the level (+1/−1) from the conduction edge once each charge has made the most downhill of its lowest few hops, if any, in eV": {"sites": 45, "mean": {"r²SCAN": 0.95, "HSE06": 0.76, "DD-PBE0": 0.37, "HISS": 0.47, "HSE06, relaxed": 0.73}, "standard_deviation": {"r²SCAN": 0.24, "HSE06": 0.25, "DD-PBE0": 0.25, "HISS": 0.27, "HSE06, relaxed": 0.25}, "least": {"r²SCAN": 0.34, "HSE06": 0.18, "DD-PBE0": -0.21, "HISS": -0.24, "HSE06, relaxed": 0.15}, "most": {"r²SCAN": 1.33, "HSE06": 1.17, "DD-PBE0": 0.77, "HISS": 0.94, "HSE06, relaxed": 1.15}, "HSE06's_mean_by_the_metals": {"Ga2Zn": "0.66 at 5 sites", "GaZn2": "0.90 at 3 sites", "In2GaZn": "0.48 at 3 sites", "In3Ga": "0.97 at 4 sites", "In3Zn": "0.69 at 4 sites", "InGa2Zn": "0.57 at 3 sites", "InGaZn": "0.73 at 6 sites", "InGaZn2": "0.79 at 4 sites"}, "note": "At 23 of those 45 sites it rests on a form that is shallow in r²SCAN, with a filled level over the conduction edge or within 0.3 eV of it, and half or more of such forms ionised in a larger cell."}, "the formation energy at charge +1, in eV": {"sites": 46, "mean": {"r²SCAN": 3.04, "HSE06": 3.08, "DD-PBE0": 3.51, "HISS": 3.67, "HSE06, relaxed": 3.11}, "standard_deviation": {"r²SCAN": 0.32, "HSE06": 0.32, "DD-PBE0": 0.33, "HISS": 0.37, "HSE06, relaxed": 0.32}, "least": {"r²SCAN": 2.28, "HSE06": 2.32, "DD-PBE0": 2.72, "HISS": 2.72, "HSE06, relaxed": 2.35}, "most": {"r²SCAN": 3.6, "HSE06": 3.66, "DD-PBE0": 4.1, "HISS": 4.4, "HSE06, relaxed": 3.69}, "HSE06's_mean_by_the_metals": {"Ga2Zn": "2.94 at 5 sites", "GaZn2": "2.66 at 3 sites", "In2GaZn": "3.22 at 3 sites", "In3Ga": "3.20 at 4 sites", "In3Zn": "3.39 at 4 sites", "InGa2Zn": "3.24 at 3 sites", "InGaZn": "3.19 at 7 sites", "InGaZn2": "2.87 at 4 sites"}}, "the formation energy at charge −1, in eV": {"sites": 47, "mean": {"r²SCAN": 4.81, "HSE06": 4.46, "DD-PBE0": 4.11, "HISS": 4.51, "HSE06, relaxed": 4.42}, "standard_deviation": {"r²SCAN": 0.47, "HSE06": 0.47, "DD-PBE0": 0.47, "HISS": 0.51, "HSE06, relaxed": 0.46}, "least": {"r²SCAN": 3.29, "HSE06": 3.04, "DD-PBE0": 2.65, "HISS": 2.91, "HSE06, relaxed": 3.0}, "most": {"r²SCAN": 5.99, "HSE06": 5.63, "DD-PBE0": 5.26, "HISS": 5.54, "HSE06, relaxed": 5.58}, "HSE06's_mean_by_the_metals": {"Ga2Zn": "4.25 at 5 sites", "GaZn2": "4.45 at 3 sites", "In2GaZn": "4.18 at 3 sites", "In3Ga": "4.82 at 4 sites", "In3Zn": "4.50 at 5 sites", "InGa2Zn": "4.31 at 3 sites", "InGaZn": "4.62 at 7 sites", "InGaZn2": "4.28 at 4 sites"}, "note": "At 25 of those 47 sites it rests on a form that is shallow in r²SCAN, with a filled level over the conduction edge or within 0.3 eV of it, and half or more of such forms ionised in a larger cell."}, "the trapped electrons' Kohn–Sham level, where it's the highest filled one, at charge −1, from the conduction edge, in eV": {"sites": 46, "mean": {"r²SCAN": -0.3, "HSE06": -0.9, "DD-PBE0": -1.74, "HISS": -1.41, "HSE06, relaxed": -0.98}, "standard_deviation": {"r²SCAN": 0.32, "HSE06": 0.4, "DD-PBE0": 0.43, "HISS": 0.49, "HSE06, relaxed": 0.34}, "least": {"r²SCAN": -1.12, "HSE06": -1.94, "DD-PBE0": -2.84, "HISS": -2.66, "HSE06, relaxed": -1.93}, "most": {"r²SCAN": 0.34, "HSE06": -0.03, "DD-PBE0": -0.79, "HISS": -0.31, "HSE06, relaxed": -0.32}, "HSE06's_mean_by_the_metals": {"Ga2Zn": "-0.94 at 5 sites", "GaZn2": "-0.91 at 3 sites", "In2GaZn": "-0.90 at 3 sites", "In3Ga": "-0.77 at 4 sites", "In3Zn": "-0.83 at 5 sites", "InGa2Zn": "-0.93 at 3 sites", "InGaZn": "-0.82 at 7 sites", "InGaZn2": "-1.14 at 4 sites"}, "note": "It leaves out any site whose level is buried in the valence band in one of these methods, and so may be too shallow. At 25 of those 46 sites it rests on a form that is shallow in r²SCAN, with a filled level over the conduction edge or within 0.3 eV of it, and half or more of such forms ionised in a larger cell."}, "the energy of filling the same site's vacancy from H₂, from charge 0 to +1, for each H and with electrons at the conduction edge, in eV": {"sites": 43, "mean": {"r²SCAN": -0.74, "HSE06": -0.52, "DD-PBE0": -0.16, "HISS": -0.39, "HSE06, relaxed": -0.49}, "standard_deviation": {"r²SCAN": 0.33, "HSE06": 0.36, "DD-PBE0": 0.37, "HISS": 0.41, "HSE06, relaxed": 0.36}, "least": {"r²SCAN": -1.39, "HSE06": -1.3, "DD-PBE0": -0.99, "HISS": -1.36, "HSE06, relaxed": -1.28}, "most": {"r²SCAN": 0.13, "HSE06": 0.42, "DD-PBE0": 0.8, "HISS": 0.64, "HSE06, relaxed": 0.45}, "HSE06's_mean_by_the_metals": {"Ga2Zn": "-0.79 at 4 sites", "GaZn2": "-0.83 at 3 sites", "In2GaZn": "-0.44 at 3 sites", "In3Ga": "-0.48 at 4 sites", "In3Zn": "0.06 at 4 sites", "InGaZn": "-0.53 at 7 sites", "InGaZn2": "-0.77 at 4 sites"}}, "the energy of filling the same site's vacancy from H₂, from charge +2 to +1, for each H and with electrons at the conduction edge, in eV": {"sites": 40, "mean": {"r²SCAN": -0.31, "HSE06": -0.48, "DD-PBE0": -0.91, "HISS": -0.95, "HSE06, relaxed": -0.51}, "standard_deviation": {"r²SCAN": 0.44, "HSE06": 0.46, "DD-PBE0": 0.46, "HISS": 0.49, "HSE06, relaxed": 0.45}, "least": {"r²SCAN": -1.54, "HSE06": -1.75, "DD-PBE0": -2.19, "HISS": -2.31, "HSE06, relaxed": -1.77}, "most": {"r²SCAN": 0.43, "HSE06": 0.28, "DD-PBE0": -0.14, "HISS": -0.09, "HSE06, relaxed": 0.23}, "HSE06's_mean_by_the_metals": {"Ga2Zn": "-0.43 at 3 sites", "GaZn2": "-0.32 at 3 sites", "In2GaZn": "-0.62 at 3 sites", "In3Ga": "-0.23 at 4 sites", "In3Zn": "-0.88 at 4 sites", "InGaZn": "-0.50 at 7 sites", "InGaZn2": "-0.35 at 3 sites"}}, "the barrier of the lowest hop found at charge +1 (from H on metal to a hydroxyl), in eV": {"sites": 42, "mean": {"r²SCAN": 1.26, "HSE06": 1.32, "DD-PBE0": 1.36, "HISS": 1.54, "HSE06, relaxed": 1.32}, "standard_deviation": {"r²SCAN": 0.24, "HSE06": 0.27, "DD-PBE0": 0.27, "HISS": 0.31, "HSE06, relaxed": 0.27}, "least": {"r²SCAN": 0.78, "HSE06": 0.8, "DD-PBE0": 0.83, "HISS": 0.97, "HSE06, relaxed": 0.79}, "most": {"r²SCAN": 1.85, "HSE06": 2.01, "DD-PBE0": 2.11, "HISS": 2.47, "HSE06, relaxed": 1.99}, "HSE06's_mean_by_the_metals": {"Ga2Zn": "1.80 at 3 sites", "In3Ga": "1.26 at 4 sites", "In3Zn": "1.26 at 4 sites", "InGa2Zn": "1.46 at 3 sites", "InGaZn": "1.32 at 7 sites", "InGaZn2": "1.58 at 4 sites"}, "note": "In r²SCAN the defect would probably ionise first at 6 of them."}, "log10 of the rate per second of the lowest hop found at charge +1 (from H on metal to a hydroxyl), at 100 °C": {"sites": 42, "mean": {"r²SCAN": -2.6, "HSE06": -3.4, "DD-PBE0": -4.0, "HISS": -6.3, "HSE06, relaxed": -3.4}, "standard_deviation": {"r²SCAN": 3.1, "HSE06": 3.4, "DD-PBE0": 3.5, "HISS": 3.9, "HSE06, relaxed": 3.4}}, "log10 of the rate per second of the lowest hop found at charge +1 (from H on metal to a hydroxyl), at 250 °C": {"sites": 42, "mean": {"r²SCAN": 1.9, "HSE06": 1.3, "DD-PBE0": 0.9, "HISS": -0.8, "HSE06, relaxed": 1.3}, "standard_deviation": {"r²SCAN": 2.2, "HSE06": 2.4, "DD-PBE0": 2.5, "HISS": 2.7, "HSE06, relaxed": 2.4}}, "log10 of the rate per second of the lowest hop found at charge +1 (from H on metal to a hydroxyl), at 400 °C": {"sites": 42, "mean": {"r²SCAN": 4.4, "HSE06": 4.0, "DD-PBE0": 3.7, "HISS": 2.4, "HSE06, relaxed": 4.0}, "standard_deviation": {"r²SCAN": 1.7, "HSE06": 1.9, "DD-PBE0": 1.9, "HISS": 2.1, "HSE06, relaxed": 1.9}}, "the barrier of the lowest hop found at charge +1 (H moves among the metals), in eV": {"sites": 31, "mean": {"r²SCAN": 1.77, "HSE06": 1.81, "DD-PBE0": 1.82, "HISS": 1.91, "HSE06, relaxed": 1.8}, "standard_deviation": {"r²SCAN": 0.69, "HSE06": 0.69, "DD-PBE0": 0.7, "HISS": 0.72, "HSE06, relaxed": 0.69}, "least": {"r²SCAN": 0.44, "HSE06": 0.49, "DD-PBE0": 0.49, "HISS": 0.52, "HSE06, relaxed": 0.48}, "most": {"r²SCAN": 2.94, "HSE06": 2.96, "DD-PBE0": 2.99, "HISS": 3.11, "HSE06, relaxed": 2.92}, "HSE06's_mean_by_the_metals": {"In3Ga": "1.89 at 3 sites", "In3Zn": "2.46 at 4 sites", "InGaZn": "2.06 at 6 sites"}, "note": "In r²SCAN the defect would probably ionise first at 3 of them."}, "log10 of the rate per second of the lowest hop found at charge +1 (H moves among the metals), at 100 °C": {"sites": 31, "mean": {"r²SCAN": -10.7, "HSE06": -11.1, "DD-PBE0": -11.3, "HISS": -12.6, "HSE06, relaxed": -11.1}, "standard_deviation": {"r²SCAN": 9.4, "HSE06": 9.4, "DD-PBE0": 9.4, "HISS": 9.8, "HSE06, relaxed": 9.3}}, "log10 of the rate per second of the lowest hop found at charge +1 (H moves among the metals), at 250 °C": {"sites": 31, "mean": {"r²SCAN": -3.8, "HSE06": -4.1, "DD-PBE0": -4.3, "HISS": -5.2, "HSE06, relaxed": -4.1}, "standard_deviation": {"r²SCAN": 6.7, "HSE06": 6.7, "DD-PBE0": 6.7, "HISS": 6.9, "HSE06, relaxed": 6.6}}, "log10 of the rate per second of the lowest hop found at charge +1 (H moves among the metals), at 400 °C": {"sites": 31, "mean": {"r²SCAN": 0.0, "HSE06": -0.3, "DD-PBE0": -0.4, "HISS": -1.1, "HSE06, relaxed": -0.2}, "standard_deviation": {"r²SCAN": 5.2, "HSE06": 5.2, "DD-PBE0": 5.2, "HISS": 5.4, "HSE06, relaxed": 5.2}}}